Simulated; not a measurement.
{"reaction": "WCl6 + H2O → WCl5(OH) + HCl", "what": "Exchange of Cl in tungsten hexachloride with H2O, in the gas", "ligands": {"OH": "hydroxo"}, "about": "Each species is calculated as one uncharged molecule in vacuum, in its lowest form found, whatever its form in a real solid, liquid or vapour. Molecules are chosen to fill series, and some have never been made.", "series": ["Exchange of X in WX6 with H2O, in the gas", "Exchange of Cl in WCl6 with a co-reactant, in the gas"], "method": {"program": "The DFT code, in Gaussian basis sets, with all electrons and scalar relativity (X2C).", "structures": "Shapes, conformers and spins were searched with the learned potential OrbMol-v2. The lowest few of each spin were then relaxed in PBE0-D3(BJ), which also gave the harmonic vibrations. That used x2c-TZVPPall on C and H, and the energies' basis on other atoms.", "energies": "Single points on those structures, each with a search for lower electronic states, in x2c-TZVPPall (quadruple zeta from K on) with added diffuse functions, and with no counterpoise correction. Open shells are unrestricted, and so is a singlet where that lowers it. Each species has the spin that is lowest in ωB97M-V, which is the main method. ωB97M(2) is a double hybrid.", "CCSD(T)": "On restricted Hartree–Fock orbitals, in x2c-TZVPPall, plus MP2's change on going to x2c-QZVPPall with added diffuse functions. Hf to Hg instead have cc-pwCVTZ-PP and cc-pwCVQZ-PP, with core potentials. The valence is correlated, with any shells just under it, and the rest is frozen. It isn't extrapolated to a complete basis.", "thermal_terms": "An ideal gas at 1 bar, of rigid rotors with PBE0-D3(BJ)'s unscaled harmonic vibrations. The entropy of modes under about 100 cm⁻¹ is damped by Grimme's formula. Only one conformer counts, so entropies and free energies of floppy molecules are rough. All the methods share these terms, and the spin–orbit shift.", "charges_and_bond_orders": "Intrinsic charges and spin populations come from the DFT code's own form of intrinsic atomic orbitals, and bond orders are Wiberg–Mayer indices in similar orbitals.", "spin_orbit_coupling": "Its shift is that of self-consistent two-component PBE0, in a triple-zeta basis with spin–orbit core potentials on heavy atoms. A light degenerate radical has its first-order lowering instead, and a free F, Cl or Br atom has its hydride's shift plus that lowering (an atom's from the DFT code's built-in PBE atom)."}, "check_against_measurements": "This reaction counts as unchecked, as the check had too few cases like it. On 30 measured exchange enthalpies (nearly all the mean, per ligand, of replacing all of a centre's halides, methyls or hydrides with HF or water), ωB97M-V is off by a mean of 5 kJ/mol (11%), and passes the marks that were set beforehand.", "check_of_the_search": "Of 139 random reactions that were searched again, with 2.5 times the effort and other random starts, 0 of 263 species and 2 of 32 saddles came out over 4 kJ/mol lower. The largest fall in a barrier was 41 kJ/mol (13%). The reaction enthalpies moved by a mean of 0.1 kJ/mol (0.04%). That leaves out 1 whose repeat hadn't ended.", "products_less_reactants": {"enthalpy_at_298_K_kJ_per_mol": {"ωB97M-V": -17.4, "PBE0-D3(BJ)": -4.0, "r²SCAN-D4": -9.1, "ωB97M(2)": -12.9, "CCSD(T)": -13.5}, "agreement": "The 5 values leave its sign open, as at least one is within 4 kJ/mol of zero. They span 13 kJ/mol, or 77% of ωB97M-V's.", "its_parts_kJ_per_mol": {"ωB97M-V electronic energy": -9.5, "spin–orbit shift": 0.2, "PBE0-D3(BJ) zero-point energy": -7.3, "heating to 298 K": -0.8}, "PBE0-D3(BJ)_entropy_at_298_K_J_per_mol_K": 24, "ωB97M-V_Gibbs_energy_at_1_bar_kJ_per_mol": {"298 K": -25, "500 K": -30, "700 K": -35}, "D3(BJ)_dispersion's_part_of_PBE0's_value_kJ_per_mol": 3.8}, "barrier": {"path": "One step, in the reactant's spin, in which one molecule of the co-reactant binds to the centre, and passes a hydrogen to the leaving ligand's donor atom. No other mechanism was searched, and one may be faster. Any complex of the two reactants isn't calculated here. Where a Lewis acid meets a base such as NH3 or H2O, the barrier from their complex can be higher by 100 kJ/mol or more.", "search": "It's the lowest found in 16 tries with the learned potential OrbMol-v2, refined in PBE0-D3(BJ). It was followed downhill to both sides in PBE0-D3(BJ) too.", "check_against_measurements": "This kind of step is unchecked, as the check had no such case. A check on 9 measured activation energies (of β-hydride elimination from alkyls of B, Al and Ga, and of the decay of SiH4, Si2H6 and GeH4) missed its marks, as only 5 gave a saddle in PBE0. With ωB97M-V added for such saddles, 9 of the same cases give one, and ωB97M-V is off by a mean of 10 kJ/mol (6.3%), and most on Si2H6, whose saddle lies under its products. Its changes between like molecules are 83% off, and too few are clear for a verdict.", "from_the_separate_reactants_to_the_saddle_without_tunnelling": {"enthalpy_at_298_K_kJ_per_mol": {"ωB97M-V": 82.0, "PBE0-D3(BJ)": 84.3, "r²SCAN-D4": 79.6, "ωB97M(2)": 86.7, "CCSD(T)": 89.5}, "agreement": "The 5 values agree on its sign. They span 10 kJ/mol, or 12% of ωB97M-V's.", "its_parts_kJ_per_mol": {"ωB97M-V electronic energy": 92.2, "spin–orbit shift": -0.2, "PBE0-D3(BJ) zero-point energy": -4.4, "heating to 298 K": -5.6}, "PBE0-D3(BJ)_entropy_at_298_K_J_per_mol_K": -127, "ωB97M-V_Gibbs_energy_at_1_bar_kJ_per_mol": {"298 K": 120, "500 K": 147, "700 K": 173}, "D3(BJ)_dispersion's_part_of_PBE0's_value_kJ_per_mol": -9.5}, "saddle_in_PBE0-D3(BJ)": {"imaginary_wavenumber_cm⁻¹": 697, "breaking": [{"bond": "O–H", "length_Å": 1.207, "order": 0.39}, {"bond": "W–Cl", "length_Å": 3.169, "order": 0.21}], "forming": [{"bond": "Cl–H", "length_Å": 1.508, "order": 0.5}, {"bond": "W–O", "length_Å": 2.056, "order": 0.57}], "moving_hydrogen's_intrinsic_charge_e": 0.3, "centre's_intrinsic_charge_e": 1.44, "atoms_Å": "W 0.000 0.000 0.000; Cl -1.246 -1.900 0.575; Cl 0.895 -0.694 -1.933; Cl 1.651 1.555 0.212; Cl -1.228 1.273 1.412; Cl 1.415 -1.140 1.390; Cl -0.777 2.449 -1.856; O -1.677 0.057 -1.187; H -1.550 1.175 -1.625; H -2.497 -0.152 -0.729"}}, "rates": {"method": "Transition-state theory for this one path, with no tunnelling or recrossing, for a free precursor molecule in 100 Pa of the co-reactant. It's capped where the step or its reverse would outrun the collisions of hard spheres 5 Å across. Where the two bind by over about 90 kJ/mol, most of the precursor can be held as their complex, and reacts more slowly than this. It's the forward rate alone, in the high-pressure limit, so a small molecule at a reactor's pressure can be far slower, and a surface far faster. The rates aren't checked against measurements, and an error of 10 kJ/mol changes one 8-fold at 300 °C. The methods share their entropies, whose error can be tenfold too, and isn't in the spread.", "200 °C": {"log10_of_the_rate_per_s": {"ωB97M-V": -5.8, "PBE0-D3(BJ)": -6.1, "r²SCAN-D4": -5.5, "ωB97M(2)": -6.3, "CCSD(T)": -6.6}, "spread_across_methods_in_powers_of_ten": 1.1, "in_ωB97M-V": {"set_by": "the saddle", "ΔH_kJ_per_mol": 82, "log10_of_the_prefactor_of_exp(−ΔH/RT)_per_s": 3.2}}, "300 °C": {"log10_of_the_rate_per_s": {"ωB97M-V": -4.2, "PBE0-D3(BJ)": -4.4, "r²SCAN-D4": -4.0, "ωB97M(2)": -4.6, "CCSD(T)": -4.9}, "spread_across_methods_in_powers_of_ten": 0.9, "in_ωB97M-V": {"set_by": "the saddle", "ΔH_kJ_per_mol": 83, "log10_of_the_prefactor_of_exp(−ΔH/RT)_per_s": 3.4}}, "400 °C": {"log10_of_the_rate_per_s": {"ωB97M-V": -3.0, "PBE0-D3(BJ)": -3.2, "r²SCAN-D4": -2.8, "ωB97M(2)": -3.4, "CCSD(T)": -3.6}, "spread_across_methods_in_powers_of_ten": 0.8, "in_ωB97M-V": {"set_by": "the saddle", "ΔH_kJ_per_mol": 84, "log10_of_the_prefactor_of_exp(−ΔH/RT)_per_s": 3.5}}}, "species": [{"species": "WCl6", "name": "tungsten hexachloride", "formula": "Cl6W", "spin": "singlet", "starts_relaxed": {"by the learned potential": 16, "by DFT, until clearly higher": 3}, "in_PBE0-D3(BJ)": {"bonds_to_the_centre": [{"ligand": "Cl", "count": 6, "distances_Å": {"W–Cl": 2.282}, "bond_order": 0.94, "relaxed_force_constant_N_per_m": 225, "ligand's_intrinsic_charge_e": -0.22}], "angles_degrees": {"Cl–W–Cl": [90, 180]}, "centre's_charge_e": {"intrinsic": 1.34, "Bader": 2.61}, "dipole_moment_D": 0.01, "highest_filled_level_eV": -9.13, "orbital_gap_eV": 4.0, "zero_point_energy_kJ_per_mol": 21.4, "entropy_at_298_K_J_per_mol_K": 414, "strongest_harmonic_infrared_bands_[cm⁻¹,km/mol]": [[168, 66], [376, 515]], "atoms_Å": "W 0.000 0.000 0.000; Cl -1.556 -1.599 -0.481; Cl 1.523 -1.087 -1.306; Cl 1.555 1.600 0.483; Cl -1.523 1.087 1.306; Cl 0.686 -1.212 1.808; Cl -0.686 1.213 -1.807"}}, {"species": "H2O", "name": "water", "formula": "H2O", "smiles": "O", "spin": "singlet"}, {"species": "WCl5(OH)", "name": "pentachloro(hydroxo)tungsten", "formula": "HCl5OW", "spin": "singlet", "starts_relaxed": {"by the learned potential": 24, "by DFT, until clearly higher": 4}, "in_PBE0-D3(BJ)": {"bonds_to_the_centre": [{"ligand": "Cl", "count": 3, "distances_Å": {"W–Cl": 2.293}, "bond_order": 0.9, "relaxed_force_constant_N_per_m": 207, "ligand's_intrinsic_charge_e": -0.26}, {"ligand": "Cl", "count": 1, "distances_Å": {"W–Cl": 2.271}, "bond_order": 0.95, "relaxed_force_constant_N_per_m": 236, "ligand's_intrinsic_charge_e": -0.22}, {"ligand": "Cl", "count": 1, "distances_Å": {"W–Cl": 2.328}, "bond_order": 0.83, "relaxed_force_constant_N_per_m": 173, "ligand's_intrinsic_charge_e": -0.31}, {"ligand": "OH", "count": 1, "distances_Å": {"W–O": 1.848}, "bond_order": 1.06, "relaxed_force_constant_N_per_m": 384, "ligand's_intrinsic_charge_e": -0.2}], "angles_degrees": {"Cl–W–Cl": [87, 88, 89, 91, 97, 175, 176], "Cl–W–O": [84, 92, 93, 171]}, "centre's_charge_e": {"intrinsic": 1.5, "Bader": 2.75}, "dipole_moment_D": 1.9, "highest_filled_level_eV": -8.92, "orbital_gap_eV": 3.94, "zero_point_energy_kJ_per_mol": 52.9, "entropy_at_298_K_J_per_mol_K": 439, "strongest_harmonic_infrared_bands_[cm⁻¹,km/mol]": [[374, 132], [395, 226], [407, 43], [583, 316], [3874, 256]], "atoms_Å": "W 0.000 0.000 0.000; Cl 1.477 -1.576 -0.768; Cl -1.413 -1.680 0.583; Cl 1.187 0.050 1.951; Cl 1.378 1.728 -0.730; Cl -1.464 1.492 0.943; O -0.777 0.185 -1.666; H -0.557 0.794 -2.376"}}, {"species": "HCl", "name": "hydrogen chloride", "formula": "HCl", "smiles": "Cl", "spin": "singlet"}], "run_times": ["search over shapes, conformers and spins, with the learned potential OrbMol-v2, 4 runs (2 to 8 atoms): 9 to 38 s each on 4 vCPUs (AMD EPYC).", "PBE0-D3(BJ) relaxations and vibrations, in the DFT code, 2 runs (7 to 8 atoms): 436 to 789 s each on 8 vCPUs (AMD EPYC).", "single points in four functionals, with PBE0's charges and bond orders, in the DFT code, 3 runs (7 to 10 atoms): 51 to 253 s each on 8 vCPUs (AMD EPYC).", "PBE0-D3(BJ) relaxations and vibrations, in the DFT code, 2 runs (2 to 3 atoms): 4 to 7 s each on 4 vCPUs (AMD EPYC).", "single points in four functionals, with PBE0's charges and bond orders, in the DFT code, 2 runs (2 to 3 atoms): 8 to 13 s each on 4 vCPUs (AMD EPYC).", "PBE0 single points without and with spin–orbit coupling, in the DFT code, 4 runs (2 to 8 atoms): 3 to 22 s each on 4 vCPUs (AMD EPYC).", "CCSD(T) in a triple-zeta basis, and MP2 in a quadruple-zeta one, in the DFT code, 3 runs (7 to 10 atoms): 108 to 381 s each on 16 vCPUs (AMD EPYC).", "CCSD(T) in a triple-zeta basis, and MP2 in a quadruple-zeta one, in the DFT code, 2 runs (2 to 3 atoms): 3 s each on 4 vCPUs (AMD EPYC).", "search for the saddle point, with the learned potential OrbMol-v2 (10 atoms): 193 s on 4 vCPUs (AMD EPYC).", "PBE0-D3(BJ) saddle search and vibrations, in the DFT code (10 atoms): 1,031 s on 8 vCPUs (AMD EPYC).", "PBE0 single points without and with spin–orbit coupling, in the DFT code (10 atoms): 44 s on 8 vCPUs (AMD EPYC)."]}